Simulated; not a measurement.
{"formula": "KMnAsCl6", "space_group": "P312", "property": "magnetocrystalline anisotropy and orbital moments", "method": {"name": "r²SCAN with spin–orbit coupling, in the projected form, by second variation", "program": "dft", "known_error": "On insulators with first-row d³ or high-spin d⁵ ions in our tests, it missed the measured anisotropy by up to 0.35 meV per magnetic atom. On eight of those in the DFT code, second variation missed by up to 0.13 meV, which was half of that crystal's measured value, and gave the wrong sign for one with a tiny anisotropy. r²SCAN has no unique form for spins that can tilt. On 60 random magnets with small cells, in the DFT code but with older PAW data and coarser k-meshes, the spin–orbit part in its multicollinear form, which we trust less, differed from the projected form's by a median of 21%, and had the other sign for 6. In the projected form, second variation came within 10% of self-consistent runs for 56 of the 58 of those that had both."}, "notes": ["These values belong to the calculated collinear order, which may well not be the real one, and another order would have others.", "The anisotropy is for 0 K, and includes the dipolar energy. We haven't tested the orbital moments against measurements.", "The remaining notes are on the crystal's structure and ground state.", "In our tests on five chlorides and bromides, the gap in r²SCAN with a U was up to 1.5 eV too narrow.", "r²SCAN+U+rVV10 can choose the wrong magnetic order, or give one to a crystal that really has none."], "caution": "The crystal's structure or ground state is in some doubt; see the notes after the results.", "values": {"anisotropy_constant_MJ_per_m3": 0.013, "anisotropy_energy_meV_per_magnetic_atom": 0.02, "easy_axis": "c", "hard_axis": "[120]", "direction_is_clear_of_the_known_error": false, "orbital_moments_μB": {"spins along c": {"Mn": 0.005}, "spins along a": {"Mn": 0.005}}}, "structure": {"cell": {"a": 6.531, "c": 6.679}, "sites": [["K", "1a", 0, 0, 0], ["Mn", "1d", "1/3", "2/3", 0.5], ["As", "1f", "2/3", "1/3", 0.5], ["Cl", "6l", 0.3725, 0.0036, 0.7159]], "relaxed_in": "r²SCAN+U+rVV10 (U = 1.7 eV on Mn)", "starting_structure": "a calculated one from the Alexandria database"}, "ground_state": {"method": "r²SCAN+U+rVV10", "program": "dft", "energy_above_hull_meV_per_atom": 57, "magnetic_order": "antiferromagnetic", "kind_of_order_is_decided_in_this_method": false}, "notes_on_the_results": {"notes": ["In the calculated order, spins are opposed in 2/3 of the Mn–Mn pairs at 6.53 Å and in none at 6.68 Å. The real crystal's pattern can be another.", "Spin–orbit coupling is added to the collinear state by second variation. In r²SCAN the spin moments within atomic spheres are Mn ±4.45, Cl ±0.03 μB. This calculation leaves out the U, so its moments and gap differ from the ground state's. Without spin–orbit coupling, and on a rough k-mesh, the gap is about 3.3 eV.", "The easiest direction comes out as c. Spins along a cost 0.0199 meV per magnetic atom more, and along [120], the hardest, 0.0505. The barrier between the first two is K = 0.0129 MJ/m³. K is less than semilocal functionals usually miss by in an insulator, so which direction is easier isn't settled. The order has less symmetry than the crystal, and this is for the domain whose spins are reversed by the shortest step along [110] and kept by that along a.", "In meV per magnetic atom, the energy along a less that along c is made of +0.0181 from spin–orbit coupling in second variation and +0.0018 from the dipolar fields between the atoms (without a sample's shape). Half the change in each element's spin–orbit energy is K +0.0000, Mn +0.0112, As +0.0043, Cl +0.0027. That splits what two elements cause together equally between them, and would add up to the first part if second order were exact.", "Orbital moments are means over a site's atoms, projected on orthogonalised (Löwdin) atomic orbitals, in second variation, and positive where parallel to the atom's spin.", "The dipolar part is summed over the spin density of the run without spin–orbit coupling. It leaves out each atom's field on itself, taking an atom to be all the points that lie nearest to it. With touching spheres as the atoms, it would be +0.0021 meV per magnetic atom, in place of +0.0018.", "In its projected form, r²SCAN sees the spin density only along the direction that is being tested, so a tilt of the spins away from that direction has no exchange field.", "The finest k-mesh has 144 points, with a smearing of 0.05 eV. The directions are compared by their free energies at that smearing. The PAW data and the cutoff, of 528 eV, are the defaults of the DFT code.", "The remaining notes are on the crystal's structure and ground state.", "The magnetic order is undecided, since the lowest states are too close to rank with confidence.", "The gap depends on the order: in r²SCAN+U+rVV10 and on the same k-points, another state, with a net moment of 5.0 μB per formula unit, has a gap that is 0.05 eV narrower."]}, "run_times": {"this_property": ["r²SCAN single point (18 atoms, 18 k-points, spin-polarised): 22 s on 4 vCPUs (Intel Xeon).", "NumPy and SciPy, dipolar sum over the spin density: 12 s on 4 vCPUs (Intel Xeon).", "r²SCAN single point with force-theorem magnetic anisotropy, continued from the converged state, 2 runs (18 atoms, 18 k-points, spin-polarised): 68 s and 4.8 min (144-point k-mesh for the non-self-consistent bands) on 4 vCPUs (Intel Xeon).", "Together these used 26 vCPU-minutes."]}}